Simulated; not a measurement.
{"formula": "Cu2HgSiSe2S2", "space_group": "Fmm2", "property": "electronic permittivity and Born charges", "method": {"name": "HSE06 perturbation theory, with the ions held, on the structure from r²SCAN", "program": "dft", "known_error": "In our tests of HSE06 on 19 crystals without moments, the electronic permittivity was typically 2% from the measured one, and at worst 35% too low."}, "notes": ["The indices and the reflectance, at normal incidence, hold well below the gap and above the vibrations, and the polarisability is by Clausius and Mossotti's relation. A single permittivity is a mean over directions, and the single index and the reflectance follow from the mean electronic permittivity. The principal indices are listed lowest first, and the birefringence is their spread.", "Tensors have x along a and y in the plane of a and b, and a Born tensor is that of the atom at its site's listed position, with a row for each direction of the field.", "The structure's stability wasn't tested in HSE06.", "The values leave out spin–orbit coupling.", "The remaining notes are on the crystal's structure and ground state.", "r²SCAN puts Cu's and Ag's filled d levels too high, so such a compound's gap is typically 0.6 to 1.1 eV too narrow, and can close."], "caution": "Some of these results are doubtful; see the notes after them.", "structure": {"cell": {"a": 7.92, "b": 7.962, "c": 10.574}, "sites": [["Cu", "8b", 0.25, 0.25, 0], ["Hg", "4a", 0, 0, 0.2376], ["Si", "4a", 0, 0, 0.7272], ["Se", "8c", 0, 0.2195, 0.8681], ["S", "8d", 0.2167, 0, 0.6043]], "relaxed_in": "r²SCAN", "starting_structure": "a calculated one from the Open Quantum Materials Database"}, "values": {"electronic_permittivity": 7.61, "refractive_index": 2.76, "principal_refractive_indices": [2.67, 2.707, 2.893], "birefringence": 0.223, "reflectance_below_the_gap": 0.219, "electronic_polarisability_Å3_per_formula_unit": 27.4, "electronic_permittivity_tensor": [[7.33, 0, 0], [0, 8.37, 0], [0, 0, 7.13]], "born_charges_e": [{"site": "Cu", "mean": 0.88, "tensor": [[0.91, 0.13, 0], [-0.05, 0.8, 0], [0, 0, 0.93]]}, {"site": "Hg", "mean": 2.71, "tensor": [[2.97, 0, 0], [0, 3.15, 0], [0, 0, 2.0]]}, {"site": "Si", "mean": 2.84, "tensor": [[3.05, 0, 0], [0, 2.92, 0], [0, 0, 2.56]]}, {"site": "Se", "mean": -1.66, "tensor": [[-0.94, 0, 0], [0, -2.57, -0.3], [0, -0.12, -1.48]]}, {"site": "S", "mean": -1.99, "tensor": [[-2.97, 0, 0.4], [0, -1.27, 0], [0.13, 0, -1.73]]}]}, "ground_state": {"method": "r²SCAN", "program": "dft", "energy_above_hull_meV_per_atom": 23, "magnetic_order": "none"}, "notes_on_the_results": {"notes": ["Where the gap without exact exchange is narrow or closed, as it is here, HSE06's electronic permittivity can be far off."]}, "run_times": {"this_property": ["HSE06 single point (8 atoms, 4×4×4 k-mesh): 19 s on 16 vCPUs (AMD EPYC).", "HSE06 DFPT permittivity and Born charges with their ground state (8 atoms, 4×4×4 k-mesh): 13 min on 16 vCPUs (AMD EPYC).", "HSE06 DFPT permittivity and Born charges with their ground state (8 atoms, 6×6×6 k-mesh, 6×6×6 k-mesh for the field's response in a reduced basis, 10×10×10 k-mesh for the sum of the electric susceptibility, 3×3×3 k-mesh for the exact exchange in that response): 19 min on 32 vCPUs (AMD EPYC).", "Together these used 14 vCPU-hours."]}}